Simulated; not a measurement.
{"property": "migration barrier of a dopant or an impurity", "host": "Ir", "host_structure": "fcc", "guest": "B", "defect": "interstitial B", "definition": "The highest point of the lowest path that was found on which the guest can travel without end in at least one direction, counted from the defect's lowest form (a form is a relaxed local minimum). As for diffusion in equilibrium, the path needn't pass through that form, though a guest that starts there has to get out of it first. The guest may take a host atom's site while that atom stays beside it (within 3.3 Å for the lowest form, unless the path has a lower one, and about 4.7 Å on the way). It leaves out the energy to form the defect, and any trapping at others.", "method": "Plane-wave PAW DFT in our DFT code, on the host's r²SCAN lattice, with the supercell fixed and all atoms free. Forms were relaxed from many starts and joined by climbing-image elastic bands, in r²SCAN at 420 eV, in 108 sites with 2×2×2 k-points. In all it took 10 relaxations and 10 bands in r²SCAN. r²SCAN's barrier is from single points on the deciding structures, at 520 eV with 4×4×4 k-points. It has no spin polarisation. There is no zero-point, thermal, spin–orbit or added dispersion term.", "known_errors": "r²SCAN missed 13 measured barriers of H, C, N and O in elemental metals by 0.18 eV on average (at worst 0.60 too high). No compound was checked. The search can miss a lower form or path. A second one, with other random starts and twice the effort, moved 3 of 97 barriers by over 0.1 eV. VASP, on the same structures, came within 0.02 eV of 18 r²SCAN barriers of closed-shell defects in hosts with a gap, on average, and 0.11 at worst.", "migration_barrier_eV": {"r2SCAN": 2.36}, "r2SCAN_barrier_is_for_travel": "in all three dimensions", "directions": {"about": "These are r²SCAN's as relaxed, and those by extent count from form A. Directions and planes are in the conventional cell, and stand for their equivalents, which together may span more dimensions than one path does. All but the lowest had a lighter search, and so are upper bounds.", "r2SCAN_barriers_by_extent_of_travel_eV": {"in all three dimensions": 2.55}}, "path": {"about": "Structures and energies here are r²SCAN's as relaxed, before the final single points, and energies count from form A. A letter stands for all of a form's copies by symmetry, and a hop may be taken either way. Up to five of the lowest forms are listed, with those on the path. Other atoms than those named may lie well off their sites.", "forms": {"A": {"r2SCAN_energy_eV": 0.0, "is": "B between the sites. Nearest to the guest are 6 Ir at 2.05 Å."}, "B": {"r2SCAN_energy_eV": 2.51, "is": "B between the sites. Nearest to the guest are 4 Ir at 1.91 to 1.92 Å."}}, "hops": [{"hop": 1, "between": ["A", "B"], "largest_moves": "B by 1.6 Å", "r2SCAN_energies_along_it_eV": [0.0, 0.63, 2.12, 2.55, 2.51], "is_the_highest": true}], "a_sequence_of_hops_that_repeats": [1, 1], "at_the_highest_saddle": "Nearest to the guest are 4 Ir at 1.89 to 2.08 Å."}, "r2SCAN_as_relaxed_by_sites_in_the_supercell_eV": {"108": 2.56}, "structures": {"about": "The cells are the host's r²SCAN ones. The atoms are those within 4.5 Å of the guest, in Å from it, as r²SCAN relaxed them. The saddle needn't lie beside the lowest form.", "space_group": "Fm-3m (225)", "conventional_cell_ang": [[3.844, 0.0, 0.0], [0.0, 3.844, 0.0], [0.0, 0.0, 3.844]], "supercell_ang": [[0.0, 0.0, 11.533], [11.533, 0.0, 0.0], [0.0, 11.533, 0.0]], "lowest_form": ["B 0.00 0.00 0.00", "Ir -2.05 0.00 0.00", "Ir 0.00 -2.05 0.00", "Ir 0.00 0.00 -2.05", "Ir 0.00 0.00 2.05", "Ir 2.05 0.00 0.00", "Ir 0.00 2.05 0.00", "Ir -1.94 -1.94 -1.94", "Ir -1.94 -1.94 1.94", "Ir -1.94 1.94 -1.94", "Ir -1.94 1.94 1.94", "Ir 1.94 -1.94 -1.94", "Ir 1.94 -1.94 1.94", "Ir 1.94 1.94 -1.94", "Ir 1.94 1.94 1.94", "Ir -3.86 -1.93 0.00", "Ir -3.86 0.00 -1.93", "Ir -1.93 -3.86 0.00", "Ir -1.93 0.00 -3.86", "Ir 0.00 -3.86 -1.93", "Ir -3.86 0.00 1.93", "Ir -3.85 1.93 0.00", "Ir 0.00 -1.93 -3.86", "Ir 0.00 -3.86 1.93", "Ir -1.93 0.00 3.86", "Ir -1.93 3.86 0.00", "Ir 0.00 -1.93 3.86", "Ir 0.00 1.93 -3.86", "Ir 1.93 -3.86 0.00", "Ir 1.93 0.00 -3.86", "Ir 0.00 3.86 -1.93", "Ir 0.00 1.93 3.86", "Ir 3.86 -1.93 0.00", "Ir 0.00 3.86 1.93", "Ir 1.93 3.86 0.00", "Ir 3.86 0.00 -1.93", "Ir 1.93 0.00 3.86", "Ir 3.86 1.93 0.00", "Ir 3.86 0.00 1.93"], "highest_saddle": ["B 0.00 0.00 0.00", "Ir -1.39 0.90 0.90", "Ir 0.90 0.90 -1.39", "Ir 0.90 -1.39 0.90", "Ir -1.20 -1.20 -1.20", "Ir 0.76 2.69 0.75", "Ir 0.76 0.75 2.69", "Ir 2.69 0.75 0.75", "Ir -1.17 2.70 -1.17", "Ir -1.17 -1.17 2.70", "Ir 2.70 -1.17 -1.17", "Ir -3.10 0.78 -1.16", "Ir -3.10 -1.16 0.78", "Ir -1.16 0.78 -3.10", "Ir -1.16 -3.10 0.78", "Ir 0.78 -1.16 -3.10", "Ir 0.78 -3.10 -1.16", "Ir -1.17 2.72 2.72", "Ir 2.72 2.72 -1.17", "Ir 2.72 -1.17 2.72", "Ir -3.14 2.76 0.76", "Ir -3.14 0.76 2.76", "Ir 0.76 2.76 -3.14", "Ir 0.76 -3.14 2.76", "Ir 2.76 0.76 -3.14", "Ir 2.76 -3.14 0.76"]}, "warnings_in_any_run_including_those_set_aside": {"cutoff_below_recommended": "The cutoff of 420 eV is below the recommended 500 eV.", "neb_end_point": "The last end point is at least 2.483 eV higher than another geometry on the same side of the energy maximum, so the barrier from this end point is underestimated."}, "run_times": ["a stretch of the search, which is many r²SCAN relaxations and elastic bands, in our DFT code, 2 runs (109 atoms): 3,500 to 6,584 s each on 16 vCPUs (AMD EPYC).", "r²SCAN single point, at the higher cutoff and on the finer mesh, in our DFT code, 2 runs (109 atoms): 381 to 456 s each on 16 vCPUs (AMD EPYC)."]}